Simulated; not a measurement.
{"material": "amorphous Sc₀.₅Si₀.₅O₁.₀₇N₀.₄₆ on GaN", "family": "amorphous insulators on GaN and silicon carbide", "design": {"channel": "GaN", "host": "Si", "guest": "Sc", "share": 0.5, "nitrogen": 0.3}, "what": "one cell of amorphous Sc₀.₅Si₀.₅O₁.₀₇N₀.₄₆", "formula": "Sc23N21O49Si23", "method": "Quenched from the melt with the learned potential PET-MAD, which also gave the vibrations, and relaxed with its cell in r²SCAN (our DFT code). The gap with vibrations is from one snapshot, so its difference from the gap at rest is noisy. A gap is at Γ. It passes over one filled level for every 20 anions, and up to as many empty ones that are spread over fewer than ten atoms. The optical permittivity is from r²SCAN in VASP.", "check_against_measurements": {"summary": "Barriers for holes were compared with 18 photoemission values from three groups, mostly of simple oxides on GaN. A change of insulator within one group's values was 0.63 eV off, against 1.03 eV for predicting no change, but among the metal oxides alone it was hardly better than predicting no change. Barriers for electrons failed the same check (1.6 eV off, no better than no change), and oxynitrides, the interface's own dipole and the other properties are unchecked.", "properties": {"barrier for holes": {"bar": "missed, with an error in a change of 0.63 eV, where 0.5 was allowed and predicting no change gives 1.03", "least_change_taken_as_resolved": "0.65 eV"}}, "failed": {"barrier for electrons": "an error in a change of 1.63 eV, against a bar of 0.50 and 1.60 for predicting no change"}}, "known_limit": "Against 12 measured cases on GaN and SiC, ten of this method's conduction edges were within about 0.8 eV, as often high as low. MgO's was about 3 eV too low, and that of an oxide of Al and Ti 1.5 eV too high. So a change in the barrier for electrons between insulators was no better than predicting none.", "caveats": ["By our own rule, a cell is partly crystallised if its cations' strongest Bragg peak is over half a perfect crystal's. Glassy ones have 0.15 to 0.4 of it, and some lie between.", "The hybrid's gaps of these glasses can miss those of real films by about 2 eV either way. Silica's is 9.9 eV against a measured 8.9 (Afanas'ev and Stesmans, 2000), and MgO's barriers on GaN are 2.3 eV for holes and 0.1 for electrons, against a measured 1.2 and 2.8 (Supardan and colleagues, 2019)."], "quench_ps": 13.8, "partly_crystallised": false, "density_g_cm3": 2.853, "optical_permittivity_zz": 3.416, "gap_ev": {"r2scan": 3.989, "hse06": 4.719, "dielectric_dependent_pbe0": 5.87, "dielectric_dependent_pbe0_with_vibrations": 5.791}, "cations": {"Sc": {"anions_around": 5.652, "median_bond_angstrom": 2.157}, "Si": {"anions_around": 4.0, "median_bond_angstrom": 1.674}}, "largest_force_left_ev_angstrom": 0.035, "structure_from_learned_potential": {"lattice_angstrom": [[11.708, 0.0, 0.0], [0.0, 11.708, 0.0], [0.0, 0.0, 11.708]], "sites_fractional": [["Sc", 0.7083, 0.8339, 0.4421], ["O", 0.7148, 0.1951, 0.9891], ["O", 0.1579, 0.9797, 0.6986], ["O", 0.1971, 0.4556, 0.4869], ["N", 0.371, 0.8951, 0.2787], ["O", 0.0196, 0.7812, 0.1624], ["Sc", 0.0932, 0.3174, 0.1985], ["Sc", 0.3456, 0.5081, 0.4167], ["N", 0.4112, 0.5342, 0.5962], ["Si", 0.6389, 0.0597, 0.4759], ["N", 0.5792, 0.2336, 0.8017], ["O", 0.9851, 0.4416, 0.2597], ["Si", 0.7064, 0.2666, 0.8696], ["Si", 0.0204, 0.7758, 0.885], ["Si", 0.7396, 0.545, 0.169], ["O", 0.9254, 0.1024, 0.9075], ["O", 0.6067, 0.5479, 0.1223], ["Si", 0.2681, 0.0062, 0.2635], ["O", 0.7152, 0.7787, 0.081], ["O", 0.2759, 0.2196, 0.5515], ["Sc", 0.1384, 0.3146, 0.84], ["Sc", 0.5728, 0.3354, 0.4327], ["N", 0.2494, 0.2807, 0.1369], ["O", 0.1519, 0.549, 0.1221], ["Sc", 0.8561, 0.0277, 0.3141], ["Sc", 0.0919, 0.8144, 0.328], ["O", 0.7533, 0.4074, 0.1828], ["N", 0.3028, 0.0922, 0.3743], ["O", 0.2713, 0.0498, 0.1316], ["N", 0.6105, 0.1726, 0.3903], ["O", 0.9265, 0.9869, 0.1278], ["N", 0.8471, 0.5917, 0.079], ["O", 0.1353, 0.9639, 0.2748], ["O", 0.1338, 0.4267, 0.687], ["Si", 0.0358, 0.2133, 0.4544], ["Si", 0.1249, 0.5302, 0.9808], ["O", 0.5555, 0.5059, 0.3869], ["N", 0.9838, 0.7643, 0.7453], ["O", 0.8251, 0.707, 0.5174], ["Sc", 0.2285, 0.0283, 0.5327], ["Sc", 0.8729, 0.4861, 0.9221], ["O", 0.3466, 0.6325, 0.0521], ["Si", 0.9081, 0.1421, 0.7736], ["N", 0.45, 0.4127, 0.0074], ["N", 0.4099, 0.6878, 0.4145], ["N", 0.0813, 0.8932, 0.9526], ["Si", 0.9927, 0.8809, 0.0701], ["Sc", 0.8157, 0.3701, 0.5971], ["O", 0.5491, 0.9523, 0.436], ["O", 0.4398, 0.735, 0.661], ["Sc", 0.3964, 0.3492, 0.1838], ["Sc", 0.1016, 0.0401, 0.8545], ["Si", 0.3729, 0.6231, 0.7151], ["Si", 0.3176, 0.7857, 0.3626], ["O", 0.7631, 0.3977, 0.425], ["Sc", 0.4329, 0.278, 0.883], ["N", 0.229, 0.7071, 0.2712], ["O", 0.7753, 0.6547, 0.8736], ["Si", 0.2871, 0.2299, 0.4092], ["Sc", 0.7134, 0.5651, 0.4557], ["Sc", 0.8321, 0.6348, 0.7046], ["O", 0.752, 0.1348, 0.2167], ["Sc", 0.6238, 0.3788, 0.0569], ["O", 0.4249, 0.5811, 0.8386], ["O", 0.5501, 0.032, 0.2177], ["O", 0.2352, 0.8533, 0.4539], ["O", 0.6096, 0.6962, 0.5198], ["N", 0.5887, 0.8046, 0.2762], ["O", 0.7438, 0.5188, 0.6183], ["N", 0.7325, 0.6376, 0.2804], ["N", 0.9887, 0.3325, 0.5258], ["O", 0.9012, 0.8028, 0.976], ["N", 0.7274, 0.4005, 0.9159], ["N", 0.0619, 0.6408, 0.9215], ["O", 0.5564, 0.2641, 0.1859], ["O", 0.013, 0.817, 0.4924], ["Si", 0.3781, 0.5275, 0.9586], ["N", 0.3855, 0.3342, 0.3808], ["Si", 0.2729, 0.6149, 0.1713], ["Si", 0.8004, 0.7058, 0.9984], ["Si", 0.2739, 0.1641, 0.054], ["O", 0.8092, 0.8543, 0.2879], ["O", 0.1791, 0.1644, 0.946], ["Si", 0.9611, 0.6865, 0.4854], ["Si", 0.6476, 0.2011, 0.6813], ["O", 0.9821, 0.6649, 0.3508], ["O", 0.0328, 0.2081, 0.7628], ["O", 0.2439, 0.4841, 0.9255], ["O", 0.9517, 0.247, 0.1465], ["O", 0.3973, 0.1649, 0.9937], ["O", 0.9205, 0.5042, 0.7623], ["O", 0.3616, 0.5237, 0.2351], ["O", 0.9312, 0.1806, 0.3672], ["O", 0.0444, 0.4159, 0.9655], ["Sc", 0.9898, 0.603, 0.1982], ["Sc", 0.5317, 0.628, 0.2706], ["O", 0.2398, 0.6456, 0.7247], ["N", 0.7885, 0.2229, 0.7438], ["Si", 0.4757, 0.6671, 0.5428], ["N", 0.7664, 0.9953, 0.4578], ["Sc", 0.8587, 0.1366, 0.0624], ["O", 0.0745, 0.0916, 0.51], ["Sc", 0.081, 0.6048, 0.735], ["Sc", 0.0131, 0.9096, 0.641], ["Si", 0.5102, 0.9251, 0.2976], ["Sc", 0.2967, 0.3756, 0.6269], ["N", 0.0093, 0.578, 0.5654], ["O", 0.6457, 0.3039, 0.5877], ["O", 0.9129, 0.0246, 0.7042], ["O", 0.3008, 0.3066, 0.7798], ["Sc", 0.8593, 0.3276, 0.2921], ["Si", 0.6141, 0.152, 0.2476], ["O", 0.145, 0.2582, 0.3676], ["Si", 0.0735, 0.4468, 0.5545], ["Si", 0.7177, 0.7748, 0.221], ["O", 0.6151, 0.0859, 0.6123]]}, "structure_after_r2scan": {"lattice_angstrom": [[11.952, 0.161, -0.11], [0.161, 11.569, 0.008], [-0.11, 0.008, 11.613]], "sites_fractional": [["Sc", 0.7044, 0.8285, 0.4438], ["O", 0.7047, 0.1987, 0.9907], ["O", 0.1631, 0.9793, 0.7004], ["O", 0.1915, 0.4599, 0.4868], ["N", 0.3715, 0.8933, 0.2784], ["O", 0.0219, 0.7816, 0.1659], ["Sc", 0.0859, 0.3252, 0.1699], ["Sc", 0.3315, 0.5156, 0.4125], ["N", 0.4098, 0.5309, 0.5917], ["Si", 0.6336, 0.0572, 0.479], ["N", 0.5794, 0.2433, 0.7996], ["O", 0.9859, 0.4421, 0.2523], ["Si", 0.7048, 0.2708, 0.8689], ["Si", 0.0194, 0.7792, 0.8894], ["Si", 0.7405, 0.5456, 0.1665], ["O", 0.9212, 0.113, 0.917], ["O", 0.6098, 0.5511, 0.1177], ["Si", 0.2673, 0.0042, 0.2606], ["O", 0.7163, 0.7827, 0.0788], ["O", 0.2694, 0.2195, 0.5483], ["Sc", 0.1435, 0.3173, 0.8397], ["Sc", 0.5583, 0.3337, 0.4313], ["N", 0.2483, 0.2815, 0.1334], ["O", 0.1573, 0.5462, 0.1288], ["Sc", 0.8488, 0.0247, 0.322], ["Sc", 0.0964, 0.8132, 0.3312], ["O", 0.7552, 0.4063, 0.1804], ["N", 0.2993, 0.0921, 0.3719], ["O", 0.2704, 0.0463, 0.1273], ["N", 0.604, 0.17, 0.3916], ["O", 0.9218, 0.9874, 0.1359], ["N", 0.847, 0.5936, 0.0807], ["O", 0.1394, 0.9592, 0.2691], ["O", 0.1355, 0.4256, 0.6875], ["Si", 0.0379, 0.2119, 0.4491], ["Si", 0.1276, 0.5307, 0.9873], ["O", 0.5638, 0.501, 0.3837], ["N", 0.9885, 0.7673, 0.7473], ["O", 0.8266, 0.7067, 0.5138], ["Sc", 0.2324, 0.03, 0.5331], ["Sc", 0.8742, 0.4842, 0.927], ["O", 0.3376, 0.6343, 0.0475], ["Si", 0.9081, 0.1494, 0.782], ["N", 0.4481, 0.4126, 0.0063], ["N", 0.4157, 0.6859, 0.4129], ["N", 0.0758, 0.8984, 0.9571], ["Si", 0.992, 0.8848, 0.075], ["Sc", 0.8185, 0.3566, 0.5869], ["O", 0.5475, 0.9503, 0.4358], ["O", 0.4416, 0.7321, 0.6588], ["Sc", 0.3941, 0.3464, 0.1797], ["Sc", 0.0989, 0.0404, 0.8516], ["Si", 0.3711, 0.623, 0.7092], ["Si", 0.3214, 0.7858, 0.3639], ["O", 0.7705, 0.3918, 0.4216], ["Sc", 0.4332, 0.2747, 0.8827], ["N", 0.2337, 0.7031, 0.2768], ["O", 0.7827, 0.6584, 0.8711], ["Si", 0.2782, 0.2317, 0.4038], ["Sc", 0.7178, 0.5577, 0.4537], ["Sc", 0.8439, 0.631, 0.7031], ["O", 0.745, 0.1292, 0.2197], ["Sc", 0.6238, 0.3796, 0.0574], ["O", 0.4183, 0.5798, 0.8361], ["O", 0.5437, 0.0329, 0.216], ["O", 0.2386, 0.8529, 0.4554], ["O", 0.6117, 0.6865, 0.5229], ["N", 0.5879, 0.8033, 0.274], ["O", 0.7623, 0.5108, 0.6163], ["N", 0.733, 0.6365, 0.2804], ["N", 0.9923, 0.3322, 0.5231], ["O", 0.9019, 0.8056, 0.9794], ["N", 0.731, 0.4031, 0.9183], ["N", 0.0655, 0.644, 0.929], ["O", 0.5564, 0.2684, 0.1893], ["O", 0.0109, 0.8195, 0.4909], ["Si", 0.3727, 0.5274, 0.9555], ["N", 0.3755, 0.3366, 0.381], ["Si", 0.2752, 0.6152, 0.1712], ["Si", 0.8027, 0.7099, 0.9977], ["Si", 0.275, 0.1628, 0.0517], ["O", 0.8032, 0.854, 0.29], ["O", 0.1829, 0.1638, 0.9407], ["Si", 0.9605, 0.6883, 0.4851], ["Si", 0.6446, 0.2045, 0.68], ["O", 0.9894, 0.6624, 0.3525], ["O", 0.0256, 0.2205, 0.7719], ["O", 0.24, 0.4829, 0.9225], ["O", 0.9462, 0.2452, 0.1461], ["O", 0.3985, 0.1645, 0.9983], ["O", 0.9352, 0.5064, 0.7747], ["O", 0.3681, 0.524, 0.2315], ["O", 0.9286, 0.1761, 0.3699], ["O", 0.051, 0.4139, 0.9839], ["Sc", 0.9906, 0.6049, 0.1969], ["Sc", 0.5332, 0.6256, 0.27], ["O", 0.2405, 0.6486, 0.7152], ["N", 0.7845, 0.2205, 0.7437], ["Si", 0.4801, 0.6605, 0.5424], ["N", 0.7602, 0.9909, 0.4658], ["Sc", 0.8484, 0.1364, 0.0673], ["O", 0.0781, 0.0885, 0.5076], ["Sc", 0.0872, 0.6065, 0.7396], ["Sc", 0.0219, 0.9109, 0.6399], ["Si", 0.5078, 0.9242, 0.296], ["Sc", 0.2953, 0.375, 0.623], ["N", 0.0075, 0.581, 0.5719], ["O", 0.6437, 0.3055, 0.5828], ["O", 0.934, 0.0281, 0.7197], ["O", 0.303, 0.3055, 0.7781], ["Sc", 0.8663, 0.3286, 0.2904], ["Si", 0.6105, 0.1501, 0.2487], ["O", 0.1394, 0.2584, 0.3604], ["Si", 0.0717, 0.4478, 0.5554], ["Si", 0.7151, 0.7753, 0.2202], ["O", 0.6082, 0.087, 0.615]]}, "run_times": ["r²SCAN and HSE06 on the channel's crystal in our DFT code (4 atoms): 11 s on 16 vCPUs (Intel Xeon).", "melt, quench and vibrations of the glass with PET-MAD, 6 runs (116 atoms): 2,148 to 4,333 s each on 4 vCPUs (AMD EPYC).", "r²SCAN relaxation of the glass in our DFT code, 6 runs (116 atoms): 137 to 401 s each on 16 vCPUs (AMD EPYC, Intel Xeon).", "levels of the glass in our DFT code, once with HSE06 and twice with dielectric-dependent PBE0, 6 runs (116 atoms): 233 to 393 s each on 16 vCPUs (AMD EPYC, Intel Xeon).", "melt and quench of the insulator on the channel with PET-MAD, 10 runs (297 atoms): 944 to 4,767 s each on 16 vCPUs (AMD EPYC, Intel Xeon).", "r²SCAN relaxation of the stack in our DFT code, 10 runs (387 atoms): 344 to 1,534 s each on 16 vCPUs (AMD EPYC, Intel Xeon)."]}